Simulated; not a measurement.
{"formula": "Sr3Cu3Zn2", "space_group": "Cmcm", "property": "Bader charges", "method": {"name": "r²SCAN, with Bader's analysis of the density", "program": "our DFT code", "known_error": "In our tests on over 100 crystals, our DFT code's and VASP's mean charges of an element differed by 0.01 e in the median, and by about 0.3 e at most, in perchlorates, where our DFT code's match a calculation with all the electrons."}, "notes": ["Sites are numbered by element in the order of the structure's list, and are given only where an element's atoms differ by 0.05 e or more.", "A Bader charge is not an oxidation state: in a salt it's usually smaller, and in an alloy it also counts how the atoms share the space.", "Our own script averages the atoms' charges, and gives any maximum of the density on a bond between two like atoms of a non-metal or metalloid to those atoms.", "Electrons between the atoms, as in an electride, count as an atom's unless the density has a maximum there."], "values": {"mean_charges_e": {"Sr": 1.3, "Cu": -0.89, "Zn": -0.62}, "charges_of_unlike_sites_e": {"Sr1": 1.25, "Sr2": 1.33, "Cu1": -1.11, "Cu2": -0.79}, "mean_basin_volumes_Å3": {"Sr": 21.5, "Cu": 27.7, "Zn": 25.5}}, "structure": {"cell": {"a": 4.388, "b": 11.374, "c": 15.931}, "sites": [["Sr", "4c", 0, 0.0691, 0.25], ["Sr", "8f", 0, 0.3624, 0.0925], ["Cu", "4c", 0, 0.7657, 0.25], ["Cu", "8f", 0, 0.079, 0.0526], ["Zn", "8f", 0, 0.3484, 0.6132]], "relaxed_in": "r²SCAN", "starting_structure": "a calculated one from the Alexandria database"}, "ground_state": {"method": "r²SCAN", "program": "our DFT code", "energy_above_hull_meV_per_atom": 50, "magnetic_order": "none"}, "run_times": {"this_property": ["Our DFT code, r²SCAN single point with Bader charges (16 atoms, 288 k-points): 30 s on 16 vCPUs (AMD EPYC)."]}}